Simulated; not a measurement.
{"formula": "LaCuHf2N4", "space_group": "Cmcm", "property": "phonon spectrum", "method": {"name": "harmonic phonons by finite displacements in r²SCAN", "program": "The DFT code for the forces and phonopy 4.13 for the interpolation, with our own scripts for the force constants and sums", "known_error": "In our tests of r²SCAN on insulators without moments, the highest optical frequency at Γ, without any longitudinal shift, was typically 1.3% from the measured one (91 crystals) and the entropy at 298 K 1.2% (62), with nine in ten within about 6 and 4%, but one soft polar mode was 30% too low."}, "notes": ["The force constants are from frozen waves at 6 distinct wavevectors, on a superlattice that is at least 6 Å across.", "The LO–TO splitting is from Born charges and ε∞ found by perturbation theory with r²SCAN.", "The optical frequencies at Γ are without the shift of the longitudinal modes.", "On a superlattice under 10 Å across the displacements may be off by 5% or more, since it has few of the long waves on which they rest.", "The sums over the modes are given whether or not the crystal survives to each temperature, and leave out anharmonicity and thermal expansion.", "An instability between the calculated wavevectors could be missed, as could a weak one to a uniform strain.", "The Debye temperature is that of a Debye spectrum with the same mean frequency, and can lie far from the usual one, which rests on the sound waves.", "The dispersion's lines are in the reciprocal axes of the conventional cell, and run from Γ up to the wave that doubles the primitive cell. A point with * is interpolated, which is least sure for the lowest branches, and can make a real mode imaginary. At ζ = 0 the longitudinal modes have their shift for that direction. On a superlattice under 10 Å across, a low mode with * can be off by half or more, as one was in our test of HfVGe.", "Wavevectors q are in the reciprocal axes of the conventional cell. After ≡ comes the shortest equivalent one.", "The values leave out spin–orbit coupling."], "caution": "The crystal's structure or ground state is in some doubt; see the notes after the results.", "values": {"has_imaginary_modes": false, "highest_frequency_cm-1": 747, "optical_frequencies_at_gamma_cm-1": [62, 67, 67, 81, 90, 101, 105, 106, 112, 121, 134, 139, 140, 151, 154, 190, 194, 195, 205, 209, 217, 220, 250, 257, 284, 296, 388, 394, 394, 396, 408, 409, 412, 418, 445, 513, 520, 540, 551, 555, 564, 678, 693, 707, 740], "highest_longitudinal_frequency_at_gamma_cm-1": 747, "frequencies_at_zone_boundary_cm-1": {"q = (0, 0, 1/2)": [41, 41, 47, 47, 77, 77, 84, 84, 95, 95, 104, 104, 124, 124, 136, 136, 161, 161, 195, 195, 206, 206, 210, 210, 235, 235, 271, 271, 391, 391, 400, 400, 409, 409, 410, 410, 443, 443, 522, 522, 553, 553, 557, 557, 698, 698, 733, 733], "q = (1, 0, 0) ≡ (0, 1, 0)": [44, 59, 62, 72, 73, 86, 98, 100, 103, 104, 106, 107, 134, 135, 156, 169, 174, 177, 177, 191, 206, 209, 211, 216, 275, 277, 287, 326, 327, 327, 336, 356, 408, 412, 421, 423, 423, 444, 529, 537, 551, 554, 565, 604, 676, 690, 710, 736], "q = (1, 0, 1/2) ≡ (0, 1, 1/2)": [50, 50, 69, 69, 80, 80, 100, 100, 102, 102, 106, 106, 135, 135, 165, 165, 180, 180, 184, 184, 197, 197, 219, 219, 276, 276, 295, 295, 327, 327, 355, 355, 404, 404, 423, 423, 440, 440, 532, 532, 553, 553, 580, 580, 691, 691, 720, 720], "q = (1/2, 1/2, 0)": [73, 75, 88, 98, 103, 107, 121, 124, 129, 130, 132, 137, 156, 157, 168, 182, 184, 193, 202, 203, 212, 215, 227, 237, 320, 324, 333, 346, 352, 357, 379, 398, 440, 443, 452, 473, 474, 478, 491, 507, 537, 548, 623, 628, 672, 680, 702, 707], "q = (1/2, 1/2, 1/2)": [74, 74, 92, 92, 107, 107, 121, 121, 129, 129, 135, 135, 155, 155, 173, 173, 196, 196, 197, 197, 216, 216, 232, 232, 323, 323, 341, 341, 352, 352, 390, 390, 442, 442, 462, 462, 474, 474, 502, 502, 542, 542, 625, 625, 676, 676, 705, 705]}, "dispersion_cm-1": {"(ζ, 0, 0)": {"ζ = 0": [0, 0, 0, 62, 67, 67, 81, 101, 101, 105, 106, 112, 121, 134, 139, 140, 151, 154, 190, 194, 205, 209, 217, 220, 250, 257, 284, 296, 388, 394, 394, 396, 408, 409, 412, 418, 445, 449, 513, 520, 540, 555, 564, 599, 678, 693, 707, 740], "ζ = 1/2*": [58, 85, 86, 98, 113, 113, 116, 122, 125, 131, 132, 136, 157, 165, 171, 175, 181, 189, 192, 213, 214, 221, 227, 232, 327, 331, 332, 350, 353, 358, 364, 387, 446, 451, 453, 455, 472, 488, 490, 514, 536, 539, 621, 633, 672, 679, 704, 705], "ζ = 1": [44, 59, 62, 72, 73, 86, 98, 100, 103, 104, 106, 107, 134, 135, 156, 169, 174, 177, 177, 191, 206, 209, 211, 216, 275, 277, 287, 326, 327, 327, 336, 356, 408, 412, 421, 423, 423, 444, 529, 537, 551, 554, 565, 604, 676, 690, 710, 736]}, "(0, ζ, 0)": {"ζ = 0": [0, 0, 0, 62, 67, 67, 81, 90, 101, 105, 106, 121, 121, 134, 139, 141, 151, 154, 190, 194, 195, 205, 209, 220, 238, 250, 257, 296, 361, 388, 394, 396, 408, 409, 412, 418, 445, 512, 520, 522, 540, 551, 555, 583, 678, 693, 707, 747], "ζ = 1/2*": [37, 50, 61, 64, 76, 82, 90, 94, 101, 101, 103, 109, 122, 134, 137, 153, 154, 169, 190, 198, 212, 216, 225, 227, 230, 236, 286, 314, 349, 364, 364, 380, 386, 400, 419, 420, 441, 483, 530, 532, 547, 551, 555, 598, 677, 691, 709, 741], "ζ = 1": [44, 59, 62, 72, 73, 86, 98, 100, 103, 104, 106, 107, 134, 135, 156, 169, 174, 177, 177, 191, 206, 209, 211, 216, 275, 277, 287, 326, 327, 327, 336, 356, 408, 412, 421, 423, 423, 444, 529, 537, 551, 554, 565, 604, 676, 690, 710, 736]}, "(0, 0, ζ)": {"ζ = 0": [0, 0, 0, 62, 67, 67, 81, 90, 101, 105, 106, 112, 132, 134, 139, 140, 151, 154, 194, 195, 204, 205, 209, 217, 220, 250, 257, 284, 388, 394, 394, 396, 408, 409, 412, 418, 437, 445, 513, 540, 540, 551, 555, 564, 693, 707, 722, 740], "ζ = 1/4*": [22, 26, 44, 55, 63, 72, 80, 92, 99, 104, 105, 110, 126, 129, 135, 138, 157, 159, 194, 195, 205, 206, 208, 214, 226, 244, 262, 280, 389, 393, 396, 400, 405, 409, 411, 416, 439, 445, 515, 531, 549, 552, 554, 562, 694, 704, 727, 738], "ζ = 1/2": [41, 41, 47, 47, 77, 77, 84, 84, 95, 95, 104, 104, 124, 124, 136, 136, 161, 161, 195, 195, 206, 206, 210, 210, 235, 235, 271, 271, 391, 391, 400, 400, 409, 409, 410, 410, 443, 443, 522, 522, 553, 553, 557, 557, 698, 698, 733, 733]}}, "density_of_states": {"bin_width_cm-1": 40, "percent_of_modes": [0, 6, 13, 12, 10, 9, 1, 3, 7, 6, 5, 5, 6, 4, 2, 2, 2, 5, 1]}, "mean_frequency_cm-1": 310, "mean_frequency_by_element_cm-1": {"La": 138, "Cu": 195, "Hf": 138, "N": 469}, "debye_temperature_of_the_mean_frequency_K": 596, "widest_gap_cm-1": 31, "branch_groups": [{"branches": 44, "range_cm-1": [0, 634], "kinetic_energy_percent": {"N": 46, "Hf": 27, "La": 14, "Cu": 13}}, {"branches": 4, "range_cm-1": [665, 747], "kinetic_energy_percent": {"N": 98}}], "zero_point_energy_meV_per_atom": 57.7, "vibrational_free_energy_meV_per_atom": {"50 K": 57, "100 K": 55, "200 K": 43, "298 K": 23, "600 K": -76, "1000 K": -263}, "vibrational_entropy_J_per_K_mol_atoms": {"50 K": 1.9, "100 K": 6.7, "200 K": 15.9, "298 K": 23.2, "600 K": 38.7, "1000 K": 50.9}, "isochoric_heat_capacity_J_per_K_mol_atoms": {"50 K": 4.3, "100 K": 9.9, "200 K": 16.7, "298 K": 20.1, "600 K": 23.5, "1000 K": 24.4}, "isochoric_specific_heat_at_298_K_J_per_g_K": 0.261, "mean_on_site_force_constant_N_per_m": {"La": 189, "Cu": 171, "Hf": 245, "N": 197}, "rms_displacement_along_one_axis_at_298_K_Å": {"La": 0.067, "Cu": 0.069, "Hf": 0.061, "N": 0.069}, "rms_displacement_along_one_axis_at_0_K_Å": {"La": 0.032, "Cu": 0.04, "Hf": 0.029, "N": 0.054}, "rms_displacement_by_axis_at_298_K_Å": {"La": {"a": 0.055, "b": 0.058, "c": 0.083}, "Cu": {"a": 0.08, "b": 0.065, "c": 0.061}, "Hf": {"a": 0.065, "b": 0.062, "c": 0.057}, "N": {"a": 0.068, "b": 0.068, "c": 0.07}}}, "structure": {"cell": {"a": 3.302, "b": 10.955, "c": 11.208}, "sites": [["La", "4c", 0, 0.1028, 0.25], ["Cu", "4c", 0, 0.8375, 0.25], ["Hf", "8f", 0, 0.3657, 0.0556], ["N", "4a", 0, 0, 0], ["N", "4c", 0, 0.4417, 0.25], ["N", "8f", 0, 0.2634, 0.6051]], "relaxed_in": "r²SCAN", "starting_structure": "a calculated one from the Alexandria database"}, "ground_state": {"method": "r²SCAN", "program": "dft", "energy_above_hull_meV_per_atom": 38, "magnetic_order": "none"}, "notes_on_the_results": {"notes": ["The zone's boundary is listed only where a wave doubles the cell. The softest mode there has 68% of its kinetic energy on Hf, 15% on La and 12% on Cu, and moves the atoms mostly along a.", "The remaining notes are on the crystal's structure and ground state.", "In r²SCAN, a gap as narrow as this crystal's is often half the real one, or less."]}, "run_times": {"this_property": ["r²SCAN single point, 74 runs: from 19 s (16 atoms, 256 k-points) to 2.3 min (32 atoms, 128 k-points) on 16 vCPUs, summing to 81 min.", "r²SCAN DFPT permittivity and Born charges with their ground state (16 atoms, 192 k-points, further k-points of its own for the field's response): 90 s on 16 vCPUs (AMD EPYC).", "phonopy, phonon spectrum and thermal properties from given force constants (16 atoms): 5 s on 4 vCPUs (AMD EPYC).", "phonopy, phonon density of states from given force constants (16 atoms): 3 s on 4 vCPUs (AMD EPYC).", "phonopy, phonon dispersion from given force constants (16 atoms): 2 s on 4 vCPUs (AMD EPYC).", "Together these used 22 vCPU-hours."]}}